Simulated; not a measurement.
{"formula": "Zn2Ga5Al2", "space_group": "Ima2", "property": "Bader charges", "method": {"name": "r²SCAN, with Bader's analysis of the density", "program": "our DFT code", "known_error": "In our tests on over 100 crystals, our DFT code's and VASP's mean charges of an element differed by 0.01 e in the median, and by about 0.3 e at most, in perchlorates, where our DFT code's match a calculation with all the electrons."}, "notes": ["Sites are numbered by element in the order of the structure's list, and are given only where an element's atoms differ by 0.05 e or more.", "A Bader charge is not an oxidation state: in a salt it's usually smaller, and in an alloy it also counts how the atoms share the space.", "Our own script averages the atoms' charges, and gives any maximum of the density on a bond between two like atoms of a non-metal or metalloid to those atoms.", "Electrons between the atoms, as in an electride, count as an atom's unless the density has a maximum there."], "caution": "The crystal's structure or ground state is in some doubt; see the notes after the results.", "values": {"mean_charges_e": {"Zn": -0.11, "Ga": -0.3, "Al": 0.85}, "charges_of_unlike_sites_e": {"Zn1": -0.06, "Zn2": -0.15, "Ga1": -0.4, "Ga2": -0.29, "Ga3": -0.26}, "mean_basin_volumes_Å3": {"Zn": 17.0, "Ga": 19.4, "Al": 13.3}}, "structure": {"cell": {"a": 13.695, "b": 7.97, "c": 5.787}, "sites": [["Zn", "4a", 0, 0, 0], ["Zn", "4b", 0.25, 0.0348, 0.0393], ["Ga", "4b", 0.25, 0.7863, 0.3412], ["Ga", "8c", 0.0492, 0.7092, 0.8295], ["Ga", "8c", 0.1448, 0.2817, -0.1623], ["Al", "8c", 0.1428, 0.5276, 0.1524]], "relaxed_in": "r²SCAN", "starting_structure": "a calculated one from the Alexandria database"}, "ground_state": {"method": "r²SCAN", "program": "our DFT code", "energy_above_hull_meV_per_atom": 99, "magnetic_order": "none"}, "notes_on_the_results": {"notes": ["The remaining notes are on the crystal's structure and ground state.", "The crystal's relaxation moved far from the starting structure."]}, "run_times": {"this_property": ["Our DFT code, r²SCAN single point with Bader charges (18 atoms, 300 k-points): 46 s on 16 vCPUs (Intel Xeon)."]}}